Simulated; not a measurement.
{"material": "a (111) superlattice of rock-salt MgO and CaO, with 2 and 2 planes of cations in turn, stress-free", "wanted": "its permittivity, soft modes and gap, as a capacitor's dielectric", "series": ["a (111) superlattice of rock-salt MgO and another oxide, with 2 and 2 planes of cations in turn, stress-free: that oxide changes", "a (hkl) superlattice of rock-salt MgO and CaO, with 2 and 2 planes of cations in turn, stress-free: the layers' plane changes", "a (111) superlattice of rock-salt MgO and CaO, stress-free: the number of planes of each changes"], "method": "Plane-wave PAW DFT in VASP 6.6.1 (a patched build, r10), at 0 K and without spin, in a neutral periodic cell, Mg₈Ca₈O₁₆. It has a cutoff of 600 eV, mostly the GW potentials, a correction for Pulay stress, and 16 k-points, moved a quarter of a step off Γ. The learned potential PET-MAD searched for distortions from 34 shaken starts, and PBEsol relaxed its lowest minimum. Each functional relaxed the atoms and the lattice itself, and went on downhill wherever a vibration at Γ was unstable, alone or with a strain, whose stiffness was taken from the learned potential. So only distortions with this cell's period were tried. Force constants are by central differences: along all 93 directions in PBEsol, and along the soft and polar ones (7 in r²SCAN+rVV10 and 7 in the LDA) in the others, with PBEsol's between the rest. Optical permittivities and Born charges are by perturbation theory, which VASP doesn't have for meta-GGAs. So each permittivity that is labelled r²SCAN+rVV10 has that functional's structure and forces, but PBEsol's optical part and Born charges on that structure. For fields of 1 MV/cm, the atoms are relaxed at fixed strain under the field's forces on their zero-field Born charges, with the symmetry that the field leaves. Gaps are on a finer mesh through Γ. A hybrid's is for the r²SCAN+rVV10 structure, as PBEsol's gap there plus the hybrid's change from it on a coarse mesh. The dielectric-dependent hybrid is PBE0 with its share of exact exchange set to 1 over PBEsol's mean optical permittivity there.", "definitions": "Permittivities are relative and at fixed strain, for one domain with classical ions at 0 K, and have no part from moving walls, hopping defects or carriers. a, b and c are the conventional axes of the ideal rock-salt structure, as this cell deforms them. Where it shears them, values along a, b and c are along the three perpendicular directions that lie nearest to them. A mean is a third of the trace. A numerical range is for every force constant being 0.1 eV/Å² stiffer or softer, and a permittivity is given as over a value where a direction that carries a dipole is too flat to resolve. The permittivity between two fields is the change in electric displacement over the change in field, each applied to the relaxed cell. An axis's soft mode is the lowest transverse vibration that gives at least a tenth of the ions' permittivity along it, or else the one that gives most. Where several give about a tenth, a slight change in the forces can change which that is. A negative frequency is an imaginary one. A polar distortion is one that allows a polarisation which the ions on their ideal sites wouldn't, and may be only a dopant's off-centring. Shifts are from the nearest ideal sites, less the anions' mean shift. Their polarisation has no part from the electrons, and includes that of the atoms that move around a dopant or vacancy, which isn't ferroelectricity. Space groups hold within 0.012 Å, and coordinations are Hoppe's effective ones. A cell's framework is the bonds of the cations on Mg's sites, up to 1.3 times each one's mean length. The cell counts as its phase while it keeps most of the ideal framework's bonds, gains few others, and keeps roughly its shape, so it may be tilted, distorted, or rebuilt around a dopant.", "known_errors": ["Against measurements, where the first method is judged by marks that were set beforehand. In these checks alone, a cell with any polar distortion counts as having a 1/ε of 0, since none of the measured crystals is ferroelectric.", "1/ε of rock-salt oxides at room temperature, in r²SCAN+rVV10, PBEsol and the LDA: 4 values are off by a mean 20%, 32% and 29%, or with signs −18%, −32% and −27% (mark 20%). That passes.", "1/ε between undoped oxides or their axes, in r²SCAN+rVV10, PBEsol and the LDA: 20 changes are off by 23%, 24% and 26% of their mean size (mark 50%); the sign is right in 20, 20 and 20 of 20 (mark 80%). That passes. Scored again afterwards, with each polar cell's own permittivity: 20 changes are off by 24%, 26% and 26% of their mean size; the sign is right in 20, 19 and 20 of 20.", "The permittivity in a field has no check against measurements for such oxides.", "Undoped oxides' soft modes at room temperature, in r²SCAN+rVV10, PBEsol and the LDA: 11 values are off by a mean 17%, 27% and 15%, or with signs −14%, −27% and −9% (mark 15%). That misses.", "Undoped oxides' lattice constants at room temperature, in r²SCAN+rVV10, PBEsol and the LDA: 12 values are off by a mean 0.2%, 0.3% and 1.2%, or with signs −0.2%, −0.3% and −1.2% (mark 0.5%). That passes.", "Undoped oxides' optical permittivity, which for the first method is PBEsol's on its structure, in r²SCAN+rVV10, PBEsol and the LDA: 7 values are off by a mean 15%, 16% and 15%, or with signs 15%, 16% and 15% (mark 10%). That misses.", "Undoped oxides' gaps, mostly optical ones, in HSE06, the dielectric-dependent hybrid, r²SCAN+rVV10, PBEsol and the LDA: 18 values are off by a mean 8%, 6%, 29%, 42% and 40%, or with signs −2.6%, 3.0%, −29%, −42% and −40% (mark 10%); 11 changes are off by 38%, 20%, 38%, 48% and 43% of their mean size (mark 50%); the sign is right in 10, 11, 10, 9 and 10 of 11 (mark 80%). That passes.", "No superlattice has a check against measurements.", "Measured films of about Mg₁₃Be₃O₁₆ have a permittivity of 18 (Lee and others), nearly twice MgO's, which this method misses: r²SCAN+rVV10 gives about 9.6, against MgO's 9.5.", "A finer k-mesh moved a soft mode's force constant by up to 0.1 eV/Å² in rutile, anatase and SrTiO₃, which is about 3% of a permittivity of 100, and 30% of one of 1,000. Equivalent axes can differ by as much. Four cases were repeated whole on finer meshes, which moved their gaps by under 1%.", "In the first 63 repeats in Quantum ESPRESSO, with other potentials, PBEsol's 1/ε differed by a median 3%. Soft crystals differed more: KTaO₃'s permittivity was about 330 here and 2,500 there, and BaO's 109 and 75.", "The learned potential slightly favours polar forms. Of the first 135 cells that were searched again from another seed, two ended lower, by 1 and 4 meV per formula unit. "], "static_permittivity_normal_to_the_layers": {"r²SCAN+rVV10": 12.8, "PBEsol": 13.8, "LDA": 13.0}, "static_permittivity_along_a_b_c": {"r²SCAN+rVV10": [13.0, 13.0, 13.0], "PBEsol": [13.9, 13.9, 13.9], "LDA": [13.1, 13.1, 13.1]}, "mean_static_permittivity": {"r²SCAN+rVV10": 13.0, "PBEsol": 13.9, "LDA": 13.1}, "optical_permittivity_along_a_b_c": {"PBEsol on the r²SCAN+rVV10 structure": [3.66, 3.66, 3.66], "PBEsol": [3.66, 3.66, 3.66], "LDA": [3.64, 3.64, 3.64]}, "normal to the layers": {"static_permittivity's_numerical_range": {"r²SCAN+rVV10": [12.7, 12.9], "PBEsol": [13.6, 13.9], "LDA": [12.9, 13.1]}, "permittivity_between_fields_of_±1_MV_per_cm": {"r²SCAN+rVV10": 12.7, "PBEsol": 13.7, "LDA": 12.9}, "polarisation_gained_in_each_field_uC_per_cm2": {"r²SCAN+rVV10": [1.03, 1.03], "PBEsol": [1.13, 1.13], "LDA": [1.06, 1.06]}, "energy_stored_in_each_field_J_per_cm3": {"r²SCAN+rVV10": [0.51, 0.51], "PBEsol": [0.56, 0.56], "LDA": [0.53, 0.53]}}, "soft_mode_along_a_b_c_per_cm": {"r²SCAN+rVV10": [302, 302, 302], "PBEsol": [289, 289, 289], "LDA": [310, 310, 310]}, "its_share_of_the_ions'_permittivity": {"r²SCAN+rVV10": [0.3, 0.3, 0.3], "PBEsol": [0.28, 0.28, 0.28], "LDA": [0.24, 0.24, 0.24]}, "the_cell's_lowest_and_highest_optical_vibration_per_cm": {"PBEsol": [147, 593]}, "gap_eV": {"r²SCAN+rVV10": 4.48, "PBEsol": 3.91, "LDA": 3.8, "HSE06": 5.68, "dielectric-dependent hybrid": 6.66}, "dielectric-dependent_hybrid's_share_of_exact_exchange": 0.273, "space_group": {"r²SCAN+rVV10": "R-3m", "PBEsol": "R-3m", "LDA": "R-3m"}, "a_b_c_A": {"r²SCAN+rVV10": [4.494, 4.494, 4.494], "PBEsol": [4.5, 4.5, 4.5], "LDA": [4.446, 4.446, 4.446]}, "angles_deg": {"r²SCAN+rVV10": [89.8, 89.8, 89.8], "PBEsol": [89.9, 89.9, 89.9], "LDA": [89.9, 89.9, 89.9]}, "volume_per_formula_unit_A3": {"r²SCAN+rVV10": 22.69, "PBEsol": 22.78, "LDA": 21.98}, "mean_polar_shift_of_Mg_along_a_b_c_A": {"r²SCAN+rVV10": [0.0, 0.0, 0.0], "PBEsol": [0.0, 0.0, 0.0], "LDA": [0.0, 0.0, 0.0]}, "what_explains_them_in_r²SCAN+rVV10": {"by_element": {"Mg": {"mean_bond_A": 2.176, "shortest_bond_A": 2.174, "coordination": 6.0, "largest_shift_A": 0.12, "mean_PBEsol_born_charge_along_a_b_c_e": [2.1, 2.1, 2.1]}, "Ca": {"mean_bond_A": 2.323, "shortest_bond_A": 2.323, "coordination": 6.0, "largest_shift_A": 0.13, "mean_PBEsol_born_charge_along_a_b_c_e": [2.31, 2.31, 2.31]}, "O": {"largest_shift_A": 0.25, "mean_PBEsol_born_charge_along_a_b_c_e": [-2.2, -2.2, -2.2]}}, "framework's_bonds": {"ideal": 96, "lost": 0, "new": 0}, "valence_edge": {"over_the_mean_potential_at_the_oxygen_cores_eV": 121.34, "elements'_shares": {"O": 0.98}}, "conduction_edge": {"over_the_mean_potential_at_the_oxygen_cores_eV": 125.82, "elements'_shares": {"Ca": 0.91, "O": 0.08}}}, "changes": {"from": "rock-salt MgO, stress-free", "1000 over the mean static permittivity": {"r²SCAN+rVV10": -28.8, "PBEsol": -27.3, "LDA": -29.8, "methods_agree_on_the_sign": "yes"}, "the gap, in eV": {"r²SCAN+rVV10": -1.27, "PBEsol": -0.74, "LDA": -1.24, "HSE06": -0.98, "dielectric-dependent hybrid": -1.45, "methods_agree_on_the_sign": "yes"}}, "r²SCAN+rVV10_structure": {"cell_A": [[4.486, 0.0, -4.486], [4.486, -4.486, 0.0], [-9.006, -4.52, -4.52]], "fractional_positions": {"Mg": "0.2540 0.7540 0.7619; 0.7540 0.2540 0.7619; 0.2540 0.2540 0.7619; 0.7540 0.7540 0.7619; 0.9960 0.4960 0.9881; 0.4960 0.9960 0.9881; 0.9960 0.9960 0.9881; 0.4960 0.4960 0.9881", "Ca": "0.0041 0.0041 0.5122; 0.0041 0.5041 0.5122; 0.5041 0.0041 0.5122; 0.5041 0.5041 0.5122; 0.2459 0.2459 0.2378; 0.2459 0.7459 0.2378; 0.7459 0.2459 0.2378; 0.7459 0.7459 0.2378", "O": "0.1250 0.1250 0.8750; 0.6250 0.6250 0.8750; 0.1250 0.6250 0.8750; 0.6250 0.1250 0.8750; 0.1250 0.1250 0.3750; 0.3832 0.3832 0.6495; 0.8832 0.8832 0.6495; 0.3832 0.8832 0.6495; 0.8832 0.3832 0.6495; 0.3668 0.3668 0.1005; 0.6250 0.6250 0.3750; 0.6250 0.1250 0.3750; 0.1250 0.6250 0.3750; 0.8668 0.8668 0.1005; 0.8668 0.3668 0.1005; 0.3668 0.8668 0.1005"}}, "run_times": ["a search with the learned potential PET-MAD, 3 runs (16 to 32 atoms): 26 to 69 s each on 16 vCPUs (AMD EPYC).", "PBEsol relaxation in VASP, 2 runs (32 atoms): 164 to 212 s each on 32 vCPUs (AMD EPYC, Intel Xeon).", "PBEsol forces on displaced atoms in VASP (32 atoms): 630 s on 32 vCPUs (Intel Xeon).", "r²SCAN+rVV10 relaxation in VASP (32 atoms): 984 s on 32 vCPUs (Intel Xeon).", "PBEsol permittivity and Born charges by perturbation theory in VASP, 2 runs (32 atoms): 531 to 928 s each on 32 vCPUs (AMD EPYC).", "r²SCAN+rVV10 forces on displaced atoms in VASP, 2 runs (32 atoms): 695 to 798 s each on 32 vCPUs (AMD EPYC).", "r²SCAN+rVV10 relaxation under constant forces in VASP (32 atoms): 637 s on 32 vCPUs (AMD EPYC).", "r²SCAN+rVV10 levels on a fine mesh in VASP (32 atoms): 197 s on 32 vCPUs (Intel Xeon).", "PBEsol relaxation under constant forces in VASP (32 atoms): 132 s on 32 vCPUs (AMD EPYC).", "PBEsol levels on a fine mesh in VASP, 2 runs (32 atoms): 113 to 165 s each on 32 vCPUs (Intel Xeon).", "LDA relaxation in VASP (32 atoms): 178 s on 32 vCPUs (Intel Xeon).", "LDA forces on displaced atoms in VASP (32 atoms): 419 s on 32 vCPUs (AMD EPYC).", "LDA permittivity and Born charges by perturbation theory in VASP (32 atoms): 701 s on 32 vCPUs (AMD EPYC).", "LDA relaxation under constant forces in VASP (32 atoms): 158 s on 32 vCPUs (Intel Xeon).", "LDA levels on a fine mesh in VASP (32 atoms): 154 s on 32 vCPUs (Intel Xeon).", "HSE06 single point in VASP, 3 runs (16 to 32 atoms): 140 to 357 s each on 32 vCPUs (AMD EPYC, Intel Xeon).", "dielectric-dependent hybrid single point in VASP (32 atoms): 291 s on 32 vCPUs (AMD EPYC).", "PBEsol relaxation in VASP, 4 runs (16 atoms): 27 to 160 s each on 16 vCPUs (AMD EPYC, Intel Xeon).", "PBEsol forces on displaced atoms in VASP, 2 runs (16 atoms): 86 to 248 s each on 16 vCPUs (AMD EPYC).", "r²SCAN+rVV10 relaxation in VASP, 2 runs (16 atoms): 439 to 951 s each on 16 vCPUs (AMD EPYC).", "PBEsol permittivity and Born charges by perturbation theory in VASP, 2 runs (16 atoms): 111 to 528 s each on 16 vCPUs (AMD EPYC, Intel Xeon).", "r²SCAN+rVV10 forces on displaced atoms in VASP, 2 runs (16 atoms): 383 to 694 s each on 16 vCPUs (AMD EPYC).", "LDA relaxation in VASP, 2 runs (16 atoms): 36 to 184 s each on 16 vCPUs (AMD EPYC, Intel Xeon).", "LDA forces on displaced atoms in VASP, 2 runs (16 atoms): 42 to 131 s each on 16 vCPUs (AMD EPYC).", "PBEsol levels on a fine mesh in VASP, 2 runs (16 atoms): 38 to 185 s each on 16 vCPUs (AMD EPYC, Intel Xeon)."]}